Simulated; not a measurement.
{"formula": "Cu5PSe4Cl2", "space_group": "Amm2", "property": "spin–orbit splittings at the band edges", "method": {"name": "r²SCAN with spin–orbit coupling", "program": "dft", "known_error": "In our tests on 11 semiconductors with no atom heavier than tellurium, r²SCAN's split-off energies were typically 5% under the measured ones (in Carrier and Wei, arXiv:cond-mat/0403409), while its gaps are usually too narrow, and its spin splittings have had only one test against measurement (Sakano et al., arXiv:1205.3005)."}, "notes": ["The bands, and so the gap, were made self-consistent with spin–orbit coupling, with no atom moved.", "Coordinates of k are in the reciprocal axes of the conventional cell.", "The remaining notes are on the crystal's structure and ground state.", "r²SCAN binds monovalent Cu in halides too weakly against divalent Cu and the metal, by 0.3 to 0.5 eV for each Cu atom in our tests against measurement. So it makes the real CuCl, CuBr and CuI unstable, and halides with less Cu too stable.", "r²SCAN puts Cu's and Ag's filled d levels too high, so such a compound's gap is typically 0.6 to 1.1 eV too narrow, and can close."], "caution": "Some of these results are doubtful; see the notes after them.", "values": {"r²SCAN_gap_without_the_coupling_eV": 0.92, "r²SCAN_gap_with_the_coupling_eV": 0.92, "valence_top_at": "near k = (0.08, 1, 0.06)", "conduction_bottom_at": "Γ", "valence_spin_splitting_meV": 8, "valence_spin_splitting_coefficient_α_eV_Å": 0.08, "conduction_spin_splitting_meV": 0, "conduction_spin_splitting_coefficient_α_eV_Å": 0.06}, "structure": {"cell": {"a": 7.15, "b": 10.942, "c": 5.923}, "sites": [["Cu", "2a", 0, 0, 0], ["Cu", "8f", 0.2859, 0.1734, 0.4778], ["P", "2b", 0.5, 0, 0.9218], ["Se", "4c", 0.2399, 0, 0.713], ["Se", "4e", 0.5, 0.1728, 0.1371], ["Cl", "4d", 0, 0.1642, 0.2653]], "relaxed_in": "r²SCAN", "starting_structure": "a calculated one from the Alexandria database"}, "ground_state": {"method": "r²SCAN", "program": "dft", "energy_above_hull_meV_per_atom": 57, "magnetic_order": "none"}, "notes_on_the_results": {"notes": ["r²SCAN's gap with the coupling, 0.92 eV, is well under HSE06's with spin–orbit coupling, 1.84, which can make the spin splittings many times too large.", "Without the coupling, neither edge is a threefold level that lies clear of the other bands, so no split-off energy is given.", "Spins at the valence edge: the band's two branches lie 8.4 meV apart. The edge lies 0.094 Å⁻¹ from the zone-boundary point k = (0, 1, 0), where time reversal makes them meet, and 1.6 meV higher than the band there. Near that point they part by 2αk, with a linear coefficient α of 0.08 eV Å along [0 1 0], 0.06 along [1 0 0], and next to nothing at right angles to both. The spins turn the opposite way to k as k goes round the point, in Dresselhaus's pattern. Their component along any one axis makes up at most 63% of their squared length, with each direction of k weighted by its splitting squared. Rashba's pattern makes up 2% of the spins' squared length, with the same weights.", "Spins at the conduction edge: the band's two branches lie within 1 meV of each other. Near Γ they part by 2αk, with a linear coefficient α of 0.06 eV Å along [0 1 0] and next to nothing across it. The spins keep mostly to one axis, along [1 0 0]. Their component along it makes up 96% of their squared length, with each direction of k weighted by its splitting squared. Rashba's pattern makes up 31% of the spins' squared length, with the same weights."]}, "run_times": {"this_property": ["r²SCAN+SOC single point with band energies (12 atoms, 72 k-points, with a search for the band edges over many further k-points): 77 s on 16 vCPUs (Intel Xeon)."]}}